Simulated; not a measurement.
{"formula": "CuAlTeSe", "space_group": "Cc", "property": "self-trapping of a carrier as a small polaron", "of": {"carrier": "electron"}, "method": {"name": "r²SCAN supercell at one k-point, searched from several distortions in PBEsol, with the carrier's self-interaction avoided by taking its energy from an orbital of the distorted, neutral cell and its forces from a run with a twentieth of it, and corrected for the cell's size", "program": "VASP 6.6.1, with our DFT code for the permittivities, and pydefect 0.10.1 for the correction", "known_error": "In 34 cases in oxides and halides, of which only three were free holes, it agreed with measurement on whether a carrier traps itself."}, "notes": ["A starting distortion around a single atom was calculated for Al and Cu, and for no other element.", "The values leave out spin–orbit coupling.", "The remaining notes are on the crystal's structure and ground state.", "r²SCAN puts Cu's and Ag's filled d levels too high, so such a compound's gap is typically 0.6 to 1.1 eV too narrow, and can close."], "structure": {"cell": {"a": 8.228, "b": 8.225, "c": 7.037, "beta": 124.99}, "sites": [["Cu", "4a", 0, 0.1375, 0], ["Al", "4a", 0.0245, 0.3869, 0.499], ["Te", "4a", 0.1355, 0.1218, 0.7498], ["Se", "4a", 0.1385, 0.3758, 0.2491]], "relaxed_in": "r²SCAN", "starting_structure": "a calculated one from the Open Quantum Materials Database"}, "values": {"trapping_energy_eV": 0.0}, "ground_state": {"method": "r²SCAN", "program": "our DFT code", "energy_above_hull_meV_per_atom": 16, "magnetic_order": "none"}, "notes_on_the_results": {"notes": ["The supercell has 48 atoms, and its images lie 10.8 Å apart. In that cell, at one mean-value k-point, away from Γ, VASP relaxed three starting distortions with PBEsol, in which none bound the electron, and then the likeliest that hadn't stayed localised with r²SCAN. In r²SCAN, at that k-point, the undistorted cell's lowest empty orbital is 30% on Cu, 26% on Al, 23% on Te and 21% on Se, counting only what lies within spheres about the atoms, which would miss much of it if it is s-like.", "No self-trapped electron was found. Held on and around one Al (one with 2 Se and 2 Te neighbours), it costs 0.6 eV more than a free one in PBEsol. From the likeliest other starting structure it spread too far to count as localised in both functionals, even when the forces that it exerts on the atoms were artificially increased. So the trapping energy is given as 0. A large polaron, wider than the cell, isn't ruled out."]}, "run_times": {"this_property": ["Our DFT code, r²SCAN single point (8 atoms, 60 k-points): 10 s on 4 vCPUs (Intel Xeon).", "Our DFT code, r²SCAN DFPT Γ-point phonons, permittivity and Born charges with their ground state (8 atoms, 75 k-points, 320-point k-mesh for the density and further k-points of its own for the field's response): 83 s on 16 vCPUs (AMD EPYC).", "pydefect, finite-size charge corrections, 2 runs: 3 s each on 4 vCPUs (Intel Xeon)."]}}